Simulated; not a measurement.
{"formula": "La2CoIrO6", "space_group": "P2_1/c", "property": "electronic permittivity and Born charges", "method": {"name": "HSE06 perturbation theory, with the ions held, on the structure from r²SCAN+U (U = 2.3 eV on Co), in its magnetic order", "program": "dft", "known_error": "In our tests of HSE06 on 15 magnetic insulators, beside four in which it gave no value or didn't finish, the electronic permittivity was typically 6% from the measured one, and no crystal's mean error was much over 10%, except in two compounds of Eu, whose values were 20 and 51% too high, but no tested crystal had a moment on a 4d or 5d metal."}, "notes": ["The indices and the reflectance, at normal incidence, hold well below the gap and above the vibrations, and the polarisability is by Clausius and Mossotti's relation. A single permittivity is a mean over directions, and the single index and the reflectance follow from the mean electronic permittivity. The principal indices are listed lowest first, and the birefringence is their spread.", "Tensors have x along a and y in the plane of a and b, and a Born tensor is that of the atom at its site's listed position, with a row for each direction of the field. An element's sites are numbered in the structure's order.", "The structure's stability wasn't tested in HSE06.", "The values leave out spin–orbit coupling.", "The remaining notes are on the crystal's structure and ground state.", "The magnetic orders were compared without spin–orbit coupling, which is strong on Ir, and can change which is lowest.", "r²SCAN+U can choose the wrong magnetic order, or give one to a crystal that really has none."], "caution": "Some of these results are doubtful; see the notes after them.", "structure": {"cell": {"a": 5.503, "b": 5.815, "c": 9.533, "beta": 124.41}, "sites": [["La", "4e", 0.2311, 0.0553, 0.7475], ["Co", "2a", 0, 0, 0], ["Ir", "2d", 0.5, 0, 0.5], ["O", "4e", 0.1557, 0.2025, 0.4515], ["O", "4e", 0.2676, 0.7074, 0.4577], ["O", "4e", 0.3365, 0.0233, 0.253]], "relaxed_in": "r²SCAN+U (U = 2.3 eV on Co)", "starting_structure": "a calculated one from the Materials Project"}, "values": {"electronic_permittivity": 5.61, "refractive_index": 2.37, "principal_refractive_indices": [2.298, 2.36, 2.445], "birefringence": 0.146, "reflectance_below_the_gap": 0.165, "electronic_polarisability_Å3_per_formula_unit": 18.2, "electronic_permittivity_tensor": [[5.29, 0, 0.07], [0, 5.57, 0], [0.07, 0, 5.97]], "born_charges_e": [{"site": "La", "mean": 4.31, "tensor": [[4.39, 0.25, 0.21], [0.3, 4.28, 0.11], [-0.13, 0.38, 4.25]]}, {"site": "Co", "mean": 2.45, "tensor": [[2.47, 0.21, -0.05], [-0.12, 2.54, -0.08], [0.24, -0.07, 2.35]]}, {"site": "Ir", "mean": 3.54, "tensor": [[2.71, 0.55, -0.01], [0.46, 3.59, -0.12], [-0.23, -0.03, 4.31]]}, {"site": "O1", "mean": -2.39, "tensor": [[-2.72, 0.47, -0.15], [0.43, -2.37, 0.07], [-0.2, 0, -2.07]]}, {"site": "O2", "mean": -2.45, "tensor": [[-2.17, -0.78, -0.37], [-0.63, -3.1, -0.5], [-0.18, -0.35, -2.1]]}, {"site": "O3", "mean": -2.46, "tensor": [[-2.09, 0.19, 0.34], [0.2, -1.88, 0.15], [0.51, 0.3, -3.41]]}]}, "ground_state": {"method": "r²SCAN+U", "program": "dft", "energy_above_hull_meV_per_atom": 0, "magnetic_order": "ferromagnetic"}, "notes_on_the_results": {"notes": ["Where the gap without exact exchange is narrow or closed, as it is here, HSE06's electronic permittivity can be far off.", "The remaining notes are on the crystal's structure and ground state.", "The crystal has moments on Ir, which has no U, and in our tests on such compounds so narrow a gap in r²SCAN+U was typically a seventh of HSE06's."]}, "run_times": {"this_property": ["HSE06 single point (20 atoms, 36 k-points, spin-polarised): 12 min on 16 vCPUs (AMD EPYC).", "HSE06 DFPT permittivity and Born charges with their ground state (20 atoms, 36 k-points, spin-polarised): 44 min on 32 vCPUs (AMD EPYC).", "Together these used 27 vCPU-hours."]}}